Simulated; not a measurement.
{"formula": "C10H6O4", "space_group": "P2_1/c", "property": "spin–orbit splittings at the band edges", "method": {"name": "r²SCAN with spin–orbit coupling", "program": "dft", "known_error": "In our tests on 11 semiconductors with no atom heavier than tellurium, r²SCAN's split-off energies were typically 5% under the measured ones (in Carrier and Wei, arXiv:cond-mat/0403409), while its gaps are usually too narrow, and its spin splittings have had only one test against measurement (Sakano et al., arXiv:1205.3005)."}, "notes": ["The bands, and so the gap, were made self-consistent with spin–orbit coupling, with no atom moved.", "The crystal has an inversion, which with time reversal keeps every level twofold, so no band's spins are split.", "Coordinates of k are in the reciprocal axes of the conventional cell."], "caution": "The crystal's structure or ground state is in some doubt; see the notes after the results.", "values": {"r²SCAN_gap_without_the_coupling_eV": 1.88, "r²SCAN_gap_with_the_coupling_eV": 1.88, "valence_top_at": "Γ", "conduction_bottom_at": "near k = (0.01, 0.25, 0.47)", "valence_spin_splitting_meV": 0, "valence_spin_splitting_coefficient_α_eV_Å": 0, "conduction_spin_splitting_meV": 0, "conduction_spin_splitting_coefficient_α_eV_Å": 0}, "structure": {"cell": {"a": 6.005, "b": 12.095, "c": 5.553, "beta": 108.86}, "sites": [["C", "4e", 0.0809, 0.0224, 0.4439], ["C", "4e", 0.1775, 0.6282, 0.6697], ["C", "4e", 0.1907, 0.5182, 0.7771], ["C", "4e", 0.3014, 0.1563, 0.378], ["C", "4e", 0.3313, 0.0705, 0.2354], ["H", "4e", 0.0692, 0.6894, 0.7268], ["H", "4e", 0.376, 0.2381, 0.4146], ["H", "4e", 0.4455, 0.0693, 0.1199], ["O", "4e", 0.1495, 0.1283, 0.506], ["O", "4e", 0.2852, 0.6536, 0.5244]], "relaxed_in": "r²SCAN+rVV10", "starting_structure": "a measured one from the Crystallography Open Database"}, "ground_state": {"method": "r²SCAN+rVV10", "program": "dft", "energy_above_hull_meV_per_atom": 351, "magnetic_order": "none"}, "notes_on_the_results": {"notes": ["Without the coupling, neither edge is a threefold level that lies clear of the other bands, so no split-off energy is given.", "The remaining notes are on the crystal's structure and ground state.", "In our tests on crystals of molecules, so narrow a gap in r²SCAN+rVV10 was typically 25 to 40% narrower than HSE06's, which may itself be too narrow."]}, "run_times": {"this_property": ["r²SCAN single point (40 atoms, 24 k-points): 17 s on 4 vCPUs (Intel Xeon).", "r²SCAN single point (40 atoms, 96 k-points): 15 s on 16 vCPUs (Intel Xeon).", "r²SCAN single point with band energies, 2 runs (40 atoms, 24 k-points): 6 s (bands at 12 k-points) and 23 s (bands at 77 k-points) on 16 vCPUs (Intel Xeon).", "r²SCAN+SOC single point with band energies (40 atoms, 24 k-points, with a search for the band edges over many further k-points): 27 s on 16 vCPUs (Intel Xeon).", "Together these used 20 vCPU-minutes."]}}